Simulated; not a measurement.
{"material": "amorphous Al₅₁Si₂₉Ca₂₀ oxide", "nominal_atomic_percent": {"Al": 20.04, "Ca": 7.86, "O": 60.71, "Si": 11.39}, "how_its_cells_were_made": "The learned potential PET-MAD-S 1.6 cooled 6 melts of about 100 atoms (starting temperature 3600 to 4200 K) at 79 to 92 K/ps, with its pressure corrected to DFT's, to 45% of their starting temperature, and then to 300 K in a few ps. VASP, in r²SCAN+rVV10 without spin, then relaxed each glass's atoms and volume at 0 K. Springs kept the hot anions from pairing. So fast a quench leaves more disorder than a real glass has, and the composition may really crystallise or unmix.", "cell": "Number 5 of 6. One cell's values scatter about the glass's.", "atoms_in_the_cell": {"Al": 20, "Ca": 7, "O": 61, "Si": 12}, "structure": {"method": "A learned potential's quench, last relaxed in r²SCAN+rVV10 by our DFT code.", "cubic_cell_side_angstrom": 10.82, "positions_angstrom": {"Al": [[9.43, 10.8, 4.86], [8.59, 10.16, 0.33], [6.85, 7.98, 1.83], [9.5, 8.04, 6.2], [6.91, 8.77, 4.8], [3.64, 2.92, 8.24], [3.54, 8.51, 10.36], [1.02, 1.75, 3.49], [8.29, 10.15, 7.73], [7.17, 1.42, 2.05], [9.42, 4.48, 7.2], [5.05, 9.5, 7.48], [8.92, 5.84, 1.0], [2.28, 5.32, 10.16], [5.52, 10.29, 0.83], [10.65, 1.61, 6.55], [3.16, 4.66, 5.67], [6.69, 0.64, 9.25], [3.8, 2.24, 4.92], [5.11, 5.18, 3.55]], "Ca": [[9.5, 2.0, 9.92], [2.38, 7.8, 7.15], [8.18, 5.68, 3.94], [7.41, 6.3, 9.02], [0.81, 7.41, 1.39], [4.06, 10.13, 3.59], [1.91, 1.7, 10.75]], "O": [[0.2, 7.1, 6.45], [0.36, 6.94, 3.97], [1.09, 3.33, 2.78], [5.75, 0.38, 2.27], [7.54, 1.9, 3.71], [1.49, 5.23, 0.93], [1.43, 1.04, 6.7], [9.63, 5.88, 8.29], [3.06, 1.3, 8.71], [10.47, 9.27, 5.25], [3.42, 6.68, 10.72], [6.49, 10.47, 7.76], [5.98, 5.98, 4.88], [5.91, 7.09, 0.64], [4.11, 3.95, 4.31], [6.59, 2.64, 0.97], [7.11, 9.35, 0.75], [0.87, 9.16, 2.87], [8.27, 7.7, 5.0], [0.7, 0.74, 2.04], [9.73, 5.09, 5.53], [10.1, 9.43, 0.87], [5.38, 0.39, 10.23], [9.35, 10.37, 3.18], [3.28, 3.08, 6.47], [5.89, 6.43, 7.65], [7.08, 2.2, 6.24], [6.1, 8.56, 3.3], [7.46, 10.52, 5.1], [1.75, 9.77, 8.16], [9.94, 4.89, 2.05], [5.02, 4.68, 0.43], [10.55, 1.44, 4.74], [2.31, 8.62, 4.99], [2.65, 1.32, 4.01], [10.2, 2.97, 7.52], [5.16, 1.14, 4.87], [1.8, 8.89, 10.57], [8.33, 10.6, 9.45], [4.15, 6.17, 2.47], [4.14, 9.25, 1.0], [7.7, 4.92, 0.16], [3.77, 10.47, 6.75], [5.33, 3.22, 8.06], [1.51, 4.96, 5.44], [3.78, 6.22, 6.18], [10.61, 8.43, 8.99], [6.52, 4.72, 2.59], [7.49, 2.13, 8.83], [0.34, 0.3, 9.82], [2.8, 3.85, 9.44], [8.28, 7.02, 2.08], [7.71, 4.38, 7.51], [8.47, 8.48, 7.5], [9.38, 0.32, 6.72], [5.53, 8.4, 6.02], [9.99, 6.64, 10.69], [4.2, 8.62, 8.74], [0.19, 3.12, 0.26], [1.34, 6.33, 9.06], [8.51, 0.93, 0.99]], "Si": [[10.6, 10.25, 2.19], [5.36, 6.69, 6.22], [0.29, 5.93, 5.3], [10.61, 6.8, 9.19], [4.62, 6.19, 0.93], [6.77, 1.26, 4.96], [0.81, 9.62, 9.5], [0.45, 4.08, 1.53], [6.84, 3.02, 7.63], [6.48, 4.2, 1.01], [0.86, 8.52, 4.38], [2.52, 0.28, 7.55]]}}, "density": {"method": "The volume that VASP's r²SCAN+rVV10 gave after the learned potential's quench.", "known_error": "It was 4% from the measured density (root mean square) in 45 oxide glasses and dense films.", "g_per_cm3": 2.8}, "thermal_conductivity": {"method": "Calculated by the harmonic theory of Allen and Feldman, in r²SCAN+rVV10 without spin, by our plane-wave PAW DFT code. That relaxed the cell's atoms again at its volume, to 0.003 eV/Å, and found its force constants by perturbation theory, at 500 eV and Γ. They were interpolated to 4×4×4 wavevectors, with the long-ranged forces of the Born charges. A mode's diffusivity sums its couplings to the others by the heat flux, and we gave that sum's delta function a Gaussian's standard deviation of 1.4 meV, which is four spacings of the lower half of the modes. The modes have Bose–Einstein statistics, and the structure is frozen at every temperature. Anharmonicity, the long free paths of sound waves, any electrons' heat and a film's interfaces are left out.", "known_error": "It usually reads low, and it failed its check on films. For about 55 bulk oxide glasses at room temperature, it gave a median 0.8 of the measured value, and 0.65 to 1.1 for eight in ten. About a quarter of those were measured as diffusivities, which we multiplied by our own heat capacities. For 19 oxide and nitride films the median was 0.8 too, but that range was 0.5 to 1.6, and it predicted the changes between one laboratory's films no better than assuming none. In–Zn and In–Ga–Zn oxides read 0.45 to 0.75, and no oxide of Hf or Zr could be checked. Other temperatures are nearly unchecked, and the cold values can be much lower still, as Si₃N₄'s was at 100 K.", "at_300_k_w_per_m_k": 0.966, "along_x_y_and_z_at_300_k_w_per_m_k": [0.948, 1.06, 0.895], "by_temperature_w_per_m_k": {"100 K": 0.454, "150 K": 0.652, "200 K": 0.791, "250 K": 0.892, "300 K": 0.966, "400 K": 1.06, "500 K": 1.12, "600 K": 1.16}}, "dielectric_response": {"method": "Perturbation theory in r²SCAN+rVV10 by our DFT code, on a shifted 2×2×2 mesh, with the ions' part from the harmonic modes at Γ. One soft mode can dominate that part in a cell.", "known_error": "These weren't themselves checked against measurements. In 356 oxide cells both constants were a median 2% above those of a method in VASP, whose static constant erred by about 25% against measured oxides. That one was 1.6 to 1.8 times too high for five of nine films with much La or Zr, and only 0.4 to 0.6 of the four highest measured constants, those of Nb₂O₅, SrTa₂O₆, LaLuO₃ and a bismuth borate.", "electronic_dielectric_constant": 2.62, "static_dielectric_constant": 7.97, "mean_born_charges_e": {"Al": 2.63, "Ca": 2.42, "O": -1.75, "Si": 3.1}}, "run_times": ["r²SCAN+rVV10 relaxation, perturbation theory with a field and Allen–Feldman sums in our DFT code (100 atoms): 420 s on 16 vCPUs (AMD EPYC)."]}